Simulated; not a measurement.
{"title": "The residual resistivity of CoSi2 (fluorite) with Sb on sites of Si, 2.9 for each 100 of all its sites, which is 4% of its Si sites", "composition, at.%": {"Co": 33.3, "Si": 63.8, "Sb": 2.9}, "the perfect crystal": "CoSi2 (fluorite), Fm-3m (225)", "series": ["The residual resistivity of CoSi2 (fluorite) with Sb on sites of Si", "The residual resistivity of CoSi2 (fluorite) with defects, about 3 for each 100 of all the crystal's sites", "The residual resistivity of silicides with Sb on sites of Si, about 3 for each 100 of all the crystal's sites"], "method": "The Kubo–Greenwood formula, summed by our own script on the levels and velocities of plane-wave PAW DFT in VASP 6.6.1, in r²SCAN, PBEsol and LDA, all on structures that PBEsol relaxed at 400 eV on 2×2×2 k-points. Each method has one self-consistent run on each cell, on 8 other inequivalent k-points, at 400 eV, with a Gaussian smearing of 0.1 eV and the PBE PAW datasets Si, Co and Sb. These cells have no spin, since PBEsol, begun with parallel moments, had kept none over 0.15 μB by the end of its relaxation, though its iterations can lose weak ones. A periodic cell conducts perfectly by itself, so each one's conductivity, as a mean over directions, was summed with an added scattering rate η of 0.1 to 0.5 eV (a Lorentzian's half width), and fitted to 1/(ρ + aη) + cη. The result is the cells' mean ρ, and the extrapolation is our own. The atoms are at rest, so it leaves out phonons, as well as grain boundaries, surfaces, spin–orbit coupling and localisation beyond the cell.", "structures found by": "Three supercells of different shapes each had 69 Co and 138 Si sites. In each, 6 random Si atoms were replaced by Sb. Each cell was shaken and relaxed on the learned potential PET-MAD, and PBEsol then relaxed its atoms and its cell. The disorder is frozen in, and wasn't annealed. We didn't calculate whether the crystal would hold so much, or would hold it in this form, so a real film may instead have other defects, clusters or a second phase.", "our tests": "We compared about 680 of our results with about 3 defects for each 100 sites, in PBEsol, with the dilute limit by another method and program, which they needn't match exactly. In hosts with ample carriers, about 530 defects with no spin gave a median of 0.99 times that limit, with four fifths between 0.78 and 1.22 times, and all between 0.3 and 2.5. Another 70 weak scatterers, whose limit is under 5 µΩ·cm, gave 0.8 to 2.3 times, and 34 that were run with spin 0.2 to 1.9. In semimetals and other hosts with few carriers, 46 gave 0.1 to 3.3 times. That leaves out the cases that we call unresolved and ten whose guests lay in another place, and no larger amount was compared. The functionals share these errors, so their spread is no bound on them.", "lab check": "This method narrowly passed its lab check on crystals. r²SCAN (or PBEsol, for three with moments) was off by a factor of 1.32 on average, where our limit for passing is 1.35, against the measured residual resistivities of 21 crystals with 2 to 26% of vacancies or solutes. It gave 0.6 to 1.3 times the measured value, but 3.5 times for one nitride whose perfect crystal is unstable. It put in the right order all ten pairs that differ only in amount, and whose measured values differ by over 20%. None had interstitials or exchanged atoms, and none was of NiAl, TiN, Ru, Mo, Rh or Ir.", "doubts": ["The perfect crystal should give zero, but gives 0.35 µΩ·cm in r²SCAN, 0.39 µΩ·cm in PBEsol and 0.4 µΩ·cm in LDA, as the fit can take low transitions between a crystal's own bands for scattering. This value may be too high by about as much.", "Some of these results are doubtful; see the notes after them."], "results": {"r²SCAN": {"the same for the perfect crystal, which should give zero, µΩ·cm": 0.3, "states at the Fermi level, per eV and atom": 0.28, "the perfect crystal's states there": 0.31}}, "the methods' range, as % of their mean": 6, "the resistivity over the number of defects for each 100 of all the sites, µΩ·cm": {"r²SCAN": 1.1}, "each element's rough share of the states at the Fermi level within the atoms' spheres, in r²SCAN, %": {"Co": 78, "Si": 21, "Sb": 1}, "the first cell": {"vectors, Å": [[5.351, -8.047, 8.078], [-10.678, -8.036, -2.698], [7.976, -8.02, -10.709]], "atoms, Å": [["Si", 3.99, -12.02, -6.67], ["Si", 4.0, -11.94, -9.35], ["Si", 6.66, -9.36, -6.69], ["Si", 6.66, -9.37, -9.35], ["Si", -1.49, -14.72, -9.37], ["Si", 1.29, -17.44, -6.66], ["Si", 3.99, -14.72, -3.98], ["Si", 4.01, -14.72, -6.58], ["Si", 6.65, -12.04, -4.01], ["Si", 6.7, -12.02, -6.64], ["Si", -1.36, -17.39, -6.71], ["Si", -1.37, -17.42, -9.36], ["Si", 1.3, -14.71, -6.59], ["Si", 3.99, -17.41, -3.99], ["Si", 6.65, -14.73, -1.3], ["Si", 6.68, -14.73, -3.98], ["Si", 9.33, -12.05, -4.07], ["Si", 1.31, -17.39, -3.99], ["Si", 6.67, -17.4, -1.3], ["Si", 3.98, -6.69, -6.69], ["Si", 9.34, -14.82, -1.29], ["Si", 1.32, -20.08, -1.29], ["Si", 1.4, -20.09, -3.98], ["Si", 3.97, -17.4, -1.29], ["Si", -1.39, -12.03, -9.37], ["Si", 1.32, -9.35, -6.69], ["Si", -1.38, -14.73, -6.68], ["Si", 1.31, -12.03, -4.12], ["Si", 1.32, -12.03, -6.7], ["Si", 4.02, -9.32, -4.04], ["Si", 4.0, -9.36, -6.68], ["Si", -4.03, -14.72, -6.7], ["Si", -4.05, -14.73, -9.37], ["Si", -1.4, -12.01, -6.66], ["Si", 1.33, -14.75, -4.0], ["Si", 4.08, -12.03, -1.33], ["Si", 4.02, -12.05, -4.02], ["Si", 6.65, -9.35, -1.33], ["Si", 6.64, -9.35, -4.01], ["Si", -1.4, -14.74, -4.04], ["Si", 1.35, -17.42, -1.3], ["Si", 4.03, -14.76, 1.4], ["Si", 4.03, -14.77, -1.33], ["Si", 6.67, -12.05, 1.38], ["Si", 6.6, -12.05, -1.31], ["Si", -1.38, -17.41, -1.32], ["Si", -1.36, -17.33, -4.0], ["Si", 1.31, -14.83, -1.32], ["Si", 6.65, -14.76, 1.4], ["Si", -6.7, -12.04, -6.7], ["Si", 9.34, -12.06, 1.48], ["Si", -4.04, -9.39, -6.7], ["Si", -4.03, -12.05, -6.71], ["Si", -1.34, -9.37, -4.02], ["Si", -1.34, -9.38, -6.71], ["Si", 1.34, -6.68, -4.02], ["Si", -1.36, -12.06, -4.05], ["Si", 1.35, -9.26, -1.34], ["Si", 1.34, -9.36, -4.04], ["Si", 3.99, -6.68, -1.34], ["Si", 3.99, -6.69, -4.01], ["Si", -4.04, -12.05, -4.03], ["Si", -1.36, -14.77, -1.33], ["Si", 4.01, -9.34, 1.36], ["Si", 4.02, -9.35, -1.32], ["Si", -4.04, -14.73, -1.35], ["Si", -4.02, -14.73, -4.01], ["Si", -1.45, -12.07, -1.37], ["Si", 1.36, -14.87, 1.34], ["Si", 4.05, -12.05, 4.07], ["Si", 4.11, -12.05, 1.38], ["Si", 6.65, -9.38, 4.05], ["Si", 6.67, -9.38, 1.38], ["Si", -1.39, -14.78, 1.33], ["Si", 1.33, -4.02, -4.01], ["Si", -6.7, -9.4, -4.04], ["Si", -1.35, -17.44, 1.37], ["Si", -3.99, -6.73, -4.02], ["Si", -4.01, -9.4, -4.04], ["Si", -1.3, -6.69, -1.35], ["Si", -1.33, -6.7, -4.03], ["Si", 1.33, -4.01, -1.35], ["Si", -4.03, -12.07, -1.36], ["Si", -1.34, -9.34, 1.37], ["Si", -1.33, -9.39, -1.41], ["Si", 1.37, -6.67, 1.35], ["Si", 1.34, -6.68, -1.34], ["Si", -6.69, -12.06, -1.36], ["Si", -6.68, -12.07, -4.03], ["Si", -4.01, -9.4, -1.36], ["Si", -1.45, -12.05, 1.24], ["Si", 1.35, -9.33, 4.06], ["Si", 1.36, -9.28, 1.36], ["Si", 4.0, -6.69, 4.04], ["Si", 4.02, -6.69, 1.36], ["Si", -4.04, -12.08, 1.33], ["Si", -1.37, -14.88, 4.05], ["Si", -3.97, -3.98, -1.32], ["Si", 1.48, -12.0, 4.2], ["Si", 4.01, -9.38, 6.73], ["Si", 4.05, -9.35, 4.09], ["Si", -4.02, -14.76, 4.03], ["Si", -4.01, -14.76, 1.35], ["Si", -9.35, -9.39, -4.03], ["Si", -6.69, -6.72, -1.44], ["Si", -6.68, -9.42, -1.36], ["Si", -4.0, -6.72, -1.44], ["Si", -1.31, -4.0, 1.34], ["Si", -1.32, -4.02, -1.33], ["Si", -9.37, -9.41, -1.39], ["Si", -4.02, -9.47, 1.3], ["Si", 6.66, -14.7, -6.65], ["Si", -1.2, -6.69, 1.34], ["Si", 9.32, -12.05, -6.69], ["Si", 1.35, -4.02, 1.35], ["Si", 1.3, -17.5, -9.38], ["Si", 3.89, -20.09, -6.67], ["Si", 6.65, -17.38, -3.95], ["Si", -1.32, -9.29, 4.04], ["Si", 9.32, -14.73, -3.98], ["Si", 1.36, -6.69, 4.05], ["Si", 1.31, -20.08, -6.69], ["Si", -6.67, -12.09, 1.34], ["Si", 3.99, -17.41, -6.64], ["Si", 6.63, -20.05, -3.91], ["Si", 3.98, -9.35, -9.37], ["Si", 9.36, -17.38, -3.95], ["Si", 12.0, -14.74, -1.29], ["Si", 12.02, -14.75, -3.99], ["Si", 3.97, -20.07, -3.96], ["Si", -1.41, -14.75, -12.05], ["Si", 1.29, -11.93, -9.35], ["Co", -0.1, -16.14, -10.78], ["Co", 2.64, -13.3, -10.78], ["Co", 5.34, -10.69, -10.7], ["Co", -0.03, -18.75, -8.03], ["Co", 2.64, -16.14, -7.94], ["Co", 5.39, -13.31, -7.96], ["Co", 7.99, -10.71, -8.02], ["Co", 2.64, -18.74, -5.32], ["Co", 5.33, -16.06, -5.31], ["Co", 8.0, -13.39, -5.32], ["Co", 5.3, -18.73, -2.63], ["Co", 8.0, -16.06, -2.63], ["Co", 10.72, -13.45, -2.68], ["Co", -2.72, -13.38, -10.71], ["Co", -2.7, -16.07, -8.03], ["Co", -0.1, -13.31, -7.96], ["Co", 2.65, -10.68, -8.02], ["Co", 5.33, -8.03, -8.02], ["Co", -0.03, -16.07, -5.35], ["Co", 2.66, -13.38, -5.34], ["Co", 5.33, -10.7, -5.35], ["Co", 0.03, -18.7, -2.6], ["Co", 2.66, -16.07, -2.66], ["Co", 5.34, -13.39, -2.66], ["Co", 7.94, -10.66, -2.7], ["Co", 5.34, -16.08, 0.04], ["Co", 7.95, -13.45, 0.09], ["Co", -5.36, -13.39, -8.04], ["Co", -2.7, -10.7, -8.03], ["Co", -2.72, -13.38, -5.36], ["Co", -0.02, -10.69, -5.36], ["Co", 2.66, -8.02, -5.36], ["Co", -2.71, -16.08, -2.67], ["Co", -0.08, -13.46, -2.74], ["Co", 2.73, -10.64, -2.73], ["Co", 5.33, -8.01, -2.66], ["Co", -0.03, -16.1, 0.02], ["Co", 2.76, -13.48, 0.02], ["Co", 5.34, -10.69, 0.03], ["Co", 5.35, -13.4, 2.73], ["Co", 7.99, -10.72, 2.73], ["Co", -5.36, -10.72, -5.37], ["Co", -2.66, -8.06, -5.36], ["Co", -5.36, -13.39, -2.69], ["Co", -2.69, -10.73, -2.71], ["Co", 0.01, -8.02, -2.7], ["Co", 2.66, -5.35, -2.68], ["Co", -2.7, -13.42, -0.01], ["Co", -0.07, -10.63, 0.01], ["Co", 2.69, -8.01, 0.01], ["Co", -2.7, -16.11, 2.69], ["Co", -0.02, -13.59, 2.7], ["Co", 2.75, -10.64, 2.78], ["Co", 5.34, -8.03, 2.71], ["Co", 5.35, -10.73, 5.41], ["Co", -8.01, -10.74, -2.7], ["Co", -5.34, -8.08, -2.69], ["Co", -2.64, -5.36, -2.67], ["Co", -5.35, -10.75, -0.03], ["Co", -2.61, -8.09, -0.08], ["Co", 0.02, -5.34, 0.0], ["Co", -5.33, -13.41, 2.68], ["Co", -2.71, -10.68, 2.65], ["Co", 0.02, -8.02, 2.71], ["Co", 2.68, -5.36, 2.7], ["Co", -2.74, -13.45, 5.44], ["Co", 0.06, -10.65, 5.45], ["Co", 2.69, -8.02, 5.4], ["Co", -0.01, -0.02, 0.0], ["Sb", 1.21, -14.73, -9.37], ["Sb", 9.33, -12.05, -1.3], ["Sb", 1.33, -12.06, 1.47], ["Sb", 1.34, -12.06, -1.42], ["Sb", -1.32, -12.07, 4.05], ["Sb", 4.07, -14.71, -9.36]]}, "notes_on_the_results": {"doubts": ["In r²SCAN, PBEsol and LDA a higher range of η moves the value by over 20%."]}, "run_times": ["relaxations with the learned potential PET-MAD, and not DFT, 4 runs (207 atoms): 40 to 48 s each on 4 vCPUs (AMD EPYC).", "PBEsol test for moments, in VASP, 4 runs (207 atoms): 1,137 to 3,603 s each on 32 vCPUs (AMD EPYC).", "PBEsol relaxation, in VASP, 4 runs (207 atoms): 724 to 3,582 s each on 32 vCPUs (AMD EPYC).", "r²SCAN single point with optical matrix elements, in VASP, 6 runs (207 atoms): 1,661 to 4,611 s each on 32 vCPUs (AMD EPYC, Intel Xeon).", "PBEsol single point with optical matrix elements, in VASP, 6 runs (207 atoms): 1,045 to 3,018 s each on 32 vCPUs (AMD EPYC, Intel Xeon).", "LDA single point with optical matrix elements, in VASP, 6 runs (207 atoms): 1,240 to 2,791 s each on 32 vCPUs (AMD EPYC, Intel Xeon)."]}